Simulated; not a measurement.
{"formula": "V2MoCo9", "space_group": "R3m", "property": "magnetic ground state among collinear orders", "method": {"name": "r²SCAN", "program": "dft", "known_error": "On metals of V to Ni other than oxides and halides in our tests, it told rightly whether a magnet has a net moment or is an antiferromagnet in 82 of 96, made strong magnets' net moments 14% too large on average, and gave moments to 13 of 22 that have no magnetic order. Its competing phases and elements may have used any of our builds. Put on one zero, their energies agreed within 0.13 meV per atom in nine of ten, but about one magnetic run in fifty ended in another state."}, "notes": ["The moments are spins alone, and a site's is that within a sphere whose radius is about 0.4 of its atom's shortest bond.", "A label such as V1 counts that element's sites, in the structure's order.", "Moments that are too large can reverse the polarisation's sign, as they do in iron.", "r²SCAN puts the magnetic metals Cr, Fe and Co too low in energy beside many of their compounds, so one that has been made can seem unstable, most of all where that element is among its competing phases.", "In our tests r²SCAN made most magnetic metals' net moments too large, a few by over half. A weak moment can be several times too large, and even a large one may not be real."], "caution": "Some of these results are doubtful; see the notes after them.", "values": {"magnetic_order": "ferrimagnetic", "kind_of_order_is_decided_in_this_method": true, "net_moment_μB_per_formula_unit": 4.81, "magnetisation_T": 0.43, "site_moments_μB": {"V1": -1.04, "V2": -1.05, "Mo": -0.41, "Co1": 0.86, "Co2": 1.05, "Co3": 0.93}, "spin_polarisation_at_fermi_level_percent": -68, "list_of_orders": [{"order": "the ground state's order (spins opposed in all of the Co1–V1 pairs at 2.45 Å, none of the Co2–Co3 pairs at 2.46 Å and all of the Co3–Mo pairs at 2.48 Å)", "energy_meV_per_magnetic_atom": 0}, {"order": "spins opposed in all of the Co1–V1 pairs at 2.45 Å and none of the Co2–Co3 pairs at 2.46 Å (0.7 μB on V and 0.1 μB on Mo)", "energy_meV_per_magnetic_atom": 13.8}, {"order": "spins opposed in all of the Co1–V1 pairs at 2.45 Å, all of the Co2–Co3 pairs at 2.46 Å and all of the Co3–Mo pairs at 2.48 Å (0.4 μB on V and 0.2 μB on Mo)", "energy_meV_per_magnetic_atom": 24}]}, "structure": {"cell": {"a": 5.007, "c": 18.204}, "sites": [["V", "3a", 0, 0, 0], ["V", "3a", 0, 0, 0.2178], ["Mo", "3a", 0, 0, 0.4376], ["Co", "9b", 0.163, 0.837, 0.7739], ["Co", "9b", 0.1679, 0.8321, 0.5523], ["Co", "9b", 0.1709, 0.8291, 0.3287]], "relaxed_in": "r²SCAN", "starting_structure": "a calculated one from the Materials Project"}, "ground_state": {"method": "r²SCAN", "program": "dft", "energy_above_hull_meV_per_atom": 81}, "notes_on_the_results": {"notes": ["By their coarse meshes of k-points, the list's energies can be several meV off.", "The polarisation is averaged over about 0.1 eV, and is negative since it favours the minority spin.", "Spins are opposed in all of the Co1–V1 pairs at 2.45 Å and in none of the Co1–Co1 pairs at 2.45 Å.", "This is the lowest state found from 63 collinear starts. The list's distances and energies, per V or Co atom, are from rougher runs with fewer k-points, on the structure relaxed from parallel spins. Some spins of a parallel start turned over by themselves, so there is no relaxed parallel state to compare with. The list leaves out the state without moments, which lies at +53."]}}